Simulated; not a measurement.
{"formula": "Ba2Co(AsO4)2", "space_group": "P-1", "property": "dielectric response", "method": {"name": "r²SCAN+U (U = 2.3 eV on Co) finite displacements for the vibrations and the Born charges, by forces and Berry phases, and HSE06 perturbation theory for the electronic permittivity, at 0 K, in its magnetic order", "program": "dft", "known_error": "In our tests of this method on magnetic insulators in which HSE06 gave a value, most of them with a U, the electronic permittivity was typically 5% from the measured one (12 crystals, whose mean errors reached 10%), and the static one typically 7% (15, many measured at room temperature, whose mean errors reached 21%)."}, "notes": ["Perturbation theory here doesn't take r²SCAN with spin, so the electronic permittivity is HSE06's, on the same structure.", "The indices and the reflectance, at normal incidence, hold well below the gap and above the vibrations, and the polarisability is by Clausius and Mossotti's relation. A single permittivity is a mean over directions, and the single index and the reflectance follow from the mean electronic permittivity. The principal indices are listed lowest first, and the birefringence is their spread.", "Tensors have x along a and y in the plane of a and b, and a Born tensor is that of the atom at its site's listed position, with a row for each direction of the field. An element's sites are numbered in the structure's order.", "The listed frequencies are harmonic, at Γ and transverse, with each degenerate set given once. Stability away from Γ wasn't calculated.", "The remaining notes are on the crystal's structure and ground state.", "In our tests on oxides, the gap in r²SCAN with a U missed measured ones by 0.5 eV on average, and was about as often too wide as too narrow.", "r²SCAN+U can choose the wrong magnetic order, or give one to a crystal that really has none."], "caution": "The crystal's structure or ground state is in some doubt; see the notes after the results.", "structure": {"cell": {"a": 4.861, "b": 5.601, "c": 7.959, "alpha": 92.07, "beta": 85.92, "gamma": 82.98}, "sites": [["Ba", "2i", 0.2026, 0.3933, 0.7264], ["Co", "1a", 0, 0, 0], ["As", "2i", 0.3593, 0.1503, 0.2229], ["O", "2i", 0.2038, 0.2891, 0.0597], ["O", "2i", 0.2548, 0.8726, 0.2163], ["O", "2i", 0.2625, 0.3307, 0.3955], ["O", "2i", 0.2888, 0.8769, 0.8018]], "relaxed_in": "r²SCAN+U (U = 2.3 eV on Co)", "starting_structure": "a calculated one from the Open Quantum Materials Database"}, "values": {"static_permittivity": 8.96, "electronic_permittivity": 2.9, "ionic_permittivity": 6.06, "refractive_index": 1.7, "principal_refractive_indices": [1.656, 1.719, 1.731], "birefringence": 0.076, "reflectance_below_the_gap": 0.068, "electronic_polarisability_Å3_per_formula_unit": 19.8, "static_permittivity_tensor": [[11.0, 0.4, 0.05], [0.4, 8.27, -0.09], [0.05, -0.09, 7.57]], "electronic_permittivity_tensor": [[2.99, -0.02, 0.03], [-0.02, 2.85, 0.11], [0.03, 0.11, 2.86]], "born_charges_e": [{"site": "Ba", "mean": 2.75, "tensor": [[2.51, -0.06, 0.01], [-0.1, 2.88, -0.12], [-0.01, -0.1, 2.85]]}, {"site": "Co", "mean": 1.99, "tensor": [[2.55, -0.02, -0.24], [0.12, 1.46, 0.51], [0.12, 0.49, 1.97]]}, {"site": "As", "mean": 3.24, "tensor": [[3.66, -0.05, 0.29], [-0.07, 3.02, 0.49], [0.02, 0.46, 3.04]]}, {"site": "O1", "mean": -1.75, "tensor": [[-1.66, 0.09, -0.4], [0.09, -1.63, 0.06], [-0.35, 0.1, -1.96]]}, {"site": "O2", "mean": -1.68, "tensor": [[-1.91, -0.27, -0.28], [-0.3, -1.93, 0.09], [-0.19, 0.11, -1.21]]}, {"site": "O3", "mean": -1.82, "tensor": [[-1.44, 0.2, 0.05], [0.23, -1.53, -0.53], [0.11, -0.56, -2.49]]}, {"site": "O4", "mean": -1.73, "tensor": [[-2.44, 0.1, 0.45], [0.1, -1.54, -0.25], [0.37, -0.26, -1.22]]}], "infrared_active_frequencies_cm-1": [81, 121, 133, 149, 164, 202, 221, 233, 302, 325, 354, 386, 417, 443, 769, 797, 804, 838], "permittivity_that_each_adds": [1.44, 0.89, 1.11, 0.17, 0.53, 0.23, 0.32, 0.03, 0.02, 0.11, 0.12, 0.33, 0.11, 0.23, 0.12, 0.11, 0.08, 0.1], "other_optical_frequencies_cm-1": [59, 62, 98, 120, 133, 144, 192, 209, 213, 289, 350, 400, 409, 467, 767, 795, 807, 851], "highest_polar_longitudinal_frequency_cm-1": 898}, "ground_state": {"method": "r²SCAN+U", "program": "dft", "energy_above_hull_meV_per_atom": 37, "magnetic_order": "antiferromagnetic"}, "notes_on_the_results": {"notes": ["Of the 6.06 that the ions add to the mean permittivity, 1.44 comes from the vibration at 81 cm⁻¹ (kinetic energy 49% Ba, 20% O, 17% As and 15% Co), 1.11 from that at 133 cm⁻¹ (53% Ba, 20% O, 14% Co and 13% As) and 0.89 from that at 121 cm⁻¹ (51% Ba, 20% As and 20% O). The polar vibrations' mean frequency, weighted by what each adds and taken over inverse squares, is 124 cm⁻¹.", "The lowest optical vibration's kinetic energy is 52% Ba, 26% As and 22% O, and the highest one's 82% O and 18% As.", "The structure's symmetry forbids piezoelectricity.", "For comparison, the crystal was relaxed again and calculated wholly in PBEsol, with a U of 3.32 eV on Co. Its volume there is 1.8% smaller. Its gap on the k-mesh is then 2.92 eV. That gives a mean electronic permittivity of 3.29 and a static one of 9.98, with the lowest vibration at 59 cm⁻¹. That relaxation, and any run in PBEsol with phonons or Berry phases, count in this record's times, but not in its values.", "The remaining notes are on the crystal's structure and ground state.", "The crystal's relaxation moved far from the starting structure."]}, "run_times": {"this_property": ["r²SCAN+U finite-difference Γ-point phonons with their ground state (26 atoms, 30 k-points, spin-polarised): 25 min on 16 vCPUs (Intel Xeon).", "r²SCAN+U single point with Berry-phase polarisation, 40 runs (26 atoms, 36 k-points, spin-polarised): 19 to 91 s each on 16 vCPUs, summing to 35 min.", "HSE06 single point (26 atoms, 8 k-points, spin-polarised): 4.9 min on 16 vCPUs (Intel Xeon).", "HSE06 DFPT permittivity and Born charges with their ground state (26 atoms, 8 k-points, further k-points of its own for the field's response, spin-polarised): 8.0 min on 32 vCPUs (Intel Xeon).", "PBEsol+U single point, 3 runs (26 atoms, spin-polarised): from 13 s (30 k-points) to 32 s (96 k-points) on 16 vCPUs (AMD EPYC), summing to 60 s.", "PBEsol+U search for the lowest filling of the orbitals (26 atoms, 8 k-points, spin-polarised, light settings): 51 s on 4 vCPUs (AMD EPYC).", "PBEsol+U relaxation (26 atoms, 30 k-points, spin-polarised, 6 steps): 27 s on 16 vCPUs (AMD EPYC).", "PBEsol+U single point with band energies, 2 runs (26 atoms, 96 k-points, spin-polarised): 36 s (bands at 52 k-points) and 53 s (bands at 104 k-points) on 16 vCPUs (AMD EPYC).", "PBEsol+U DFPT Γ-point phonons, permittivity and Born charges with their ground state (26 atoms, 45 k-points, further k-points of its own for the field's response, spin-polarised): 5.5 min on 16 vCPUs (Intel Xeon).", "Together these used 24 vCPU-hours."]}}